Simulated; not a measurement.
{"step": "MoO2Br2* → MoOBr2* + O*", "face": "tetragonal MoSi₂(110)", "about": "Part of a network of reactions for the thermal atomic layer deposition of MoSi2 on itself. The slab was cut from the crystal at rev-vdW-DF2's lattice (a = 3.215, c = 7.867 Å), and is 6.8 Å thick, with its lowest 50% of atoms held and Mo and Si outermost. In rev-vdW-DF2 its surface energy is 8% above that of the lowest face that was tried, (112), at chemical potentials midway between those of the film's equilibria with its two neighbouring solids. In rev-vdW-DF2's tests of this slab with Cl, CO and an adatom, a finer k-mesh than the energies' moved an energy of adsorption by up to 0.005 eV (0.2%), a wider cell (where the site was the same) by 0.007 eV (0.3%), and more held layers by 0.04 eV (2.1%), where the percentages are of those energies' mean size. The film is taken to be this form of the crystal, though it may grow in another, or be amorphous.", "method": "Plane-wave PAW DFT in our DFT code. rev-vdW-DF2 made the structures and vibrations, from starts that learned potentials proposed, and r²SCAN+rVV10, optB88-vdW and RPBE are single points on those structures. optB88-vdW is close kin to rev-vdW-DF2, so their agreement shows little, and RPBE has no dispersion, so it binds large fragments too weakly. A star marks what is adsorbed. Each fragment is alone in its cell on a clean face, where a film that grows is crowded and rough. Energies are electronic, with no zero-point energy unless they say so. The slab is Mo28Si56, with its lowest 42 atoms held, in a cell of 1.25 nm² by 22.5 Å, with a dipole correction. Its k-mesh is 2×2 shifted for structures and 3×3 for energies, which are extrapolated from a Gaussian smearing of 0.2 eV. Each energy had a search for lower electronic states. rev-vdW-DF2's also tested for a magnet, and the other methods have spin only where it found one. Wavenumbers are with the slab held still, so by the reduced mass the stretch of a bond to one of its atoms is too low, by up to about half where that atom is much the lighter. Reactants and products are each at their lowest found, and apart, from runs that aren't among those timed here. For a metal complex that any cycle doses, a whole silane, H2, O2, O3 and N2O, that is only among the forms in which it lands from the gas. Free molecules and solids were relaxed in rev-vdW-DF2 too, in cells and meshes of their own, and each method has one cutoff for them and the slab. Atoms count as bonded within 1.22 times the sum of their covalent radii plus 0.1 Å, and hollows of different stacking aren't told apart.", "search": "The learned potential PET-MAD began 18 scans and 40 guesses with the bonds half made, and refined the lowest, which it also tried at 24 other places. Another learned potential climbed from 32 copies of the lowest tops. DFT tried 3 of the lowest paths, and a lower one may exist. Moves between sites and conformers are taken to be faster than the step. One calculator jumped between all these structures, which is the likely cause of any warning on its trajectory's energy.", "known_errors": ["Against 15 barriers of small molecules on Ru, Rh, Ir and NiAl, derived from measurements (three are those of functionals that match molecular beams, one of them RPBE), the mean absolute error was 0.41 eV (46% of the mean size) in rev-vdW-DF2, 0.50 (55%) in r²SCAN+rVV10, 0.35 (39%) in optB88-vdW and 0.16 (18%) in RPBE. On average rev-vdW-DF2 put the 7 from the gas 0.56 eV (77%) too low, the 5 splittings on the surface 0.29 eV (31%) too low and the 3 recombinations 0.28 eV (22%) too high. In rev-vdW-DF2, 29 differences between them of over 0.2 eV (0.87 on average) were 58% off, and 86% had the right sign. So rev-vdW-DF2 missed our pass mark (0.2 eV and 25%, with differences under 50% off and 85% right in sign). RPBE met it. Trends between faces are barely tested. No measured case had a halogen, a precursor or a large ligand, or was on Mo or a silicide.", "In all 26 whole reactions that were checked against tabulated enthalpies (of metal halides, carbonyls and RuO₄), all four methods put the way from the gaseous precursor to the film too far uphill, by a mean 1.6 to 1.9 eV a molecule (47% to 57% of the mean size). Their spread doesn't show this error, and how it's shared among the steps is unknown.", "A random 162 steps were searched again on PET-MAD alone, about three times as hard and from another seed. In rev-vdW-DF2 its top was over 0.1 eV lower (about 14% of a typical barrier) in 24, and that much higher in 11. Only 10 of the lower ones were converged saddles that lead to the products, and those were at most 0.5 eV lower.", "As a test of the program alone, VASP made r²SCAN+rVV10 single points on the same structures for 1099 steps of smaller fragments without spin. Its barriers differed from our DFT code's by a mean 0.004 eV (0.6% of their mean size), and by at most 0.03."], "outcome": "On the lowest proposed path DFT found no saddle, and its start relaxed straight to the products. The top is no stationary point: DFT relaxed it with its reacting coordinates held where PET-MAD's path was highest, and with springs on any other bond within the adsorbate that was about to part.", "top_above_the_free_molecule_eV": {"rev-vdW-DF2": -3.75, "r²SCAN+rVV10": -4.14, "optB88-vdW": -3.76, "RPBE": -1.91, "range": "2.23 eV, 66% of their mean size (0.39 eV without RPBE)", "signs": "agree"}, "reaction_energy_eV": {"rev-vdW-DF2": -0.35, "r²SCAN+rVV10": -0.44, "optB88-vdW": -0.37, "RPBE": -0.14, "range": "0.30 eV, 92% of their mean size (0.09 eV without RPBE)", "signs": "agree"}, "in_rev-vdW-DF2": {"apart": {"MoO2Br2*": "Mo to 2 Mo and 2 Si; Br to 1 Mo (×2); O to 1 Si; O to 1 Mo", "MoOBr2*": "Mo to 2 Mo and 2 Si; Br to 1 Mo (×2); O to 1 Mo and 1 Si", "O*": "O to 1 Mo and 2 Si"}, "along_the_path": {"top": {"eV_against_the_top_on_the_structures_mesh": 0.0, "parting_Mo1–O5_Å": 3.38, "bonded": "Mo to 2 Mo and 2 Si; Br to 1 Mo (×2); O to 1 Mo; O to 1 Mo and 2 Si"}, "after": {"eV_against_the_top_on_the_structures_mesh": -0.14, "parting_Mo1–O5_Å": 3.07, "bonded": "Mo to 2 Mo and 2 Si; Br to 1 Mo (×2); O to 1 Mo; O to 1 Mo and 2 Si"}}, "at_the_top": {"bonds_to_the_slab_Å": {"Mo1–Si(s)": [2.31, 2.72], "Mo1–Mo(s)": [2.8, 3.19], "Br2–Mo(s)": [2.7], "Br3–Mo(s)": [2.86], "O4–Mo(s)": [2.08], "O5–Si(s)": [1.78, 1.86], "O5–Mo(s)": [2.15]}, "own_bonds_Å": {"Mo1–Br2": 2.59, "Mo1–Br3": 2.65, "Mo1–O4": 1.8}, "bader_charge_e": -2.45, "bader_charges_e": {"Mo1": 0.96, "Br2": -0.5, "Br3": -0.5, "O4": -0.92, "O5": -1.5}, "work_function_eV": {"clean": 4.45, "with_it": 4.82}, "d_band_centre_of_the_bonded_atoms_when_clean_eV": -0.11, "moment_of_the_cell_μB": 0.55, "largest_move_of_a_slab_atom_Å": 0.3, "wavenumbers_cm-1": "16 41 58 86 92 126 165 182 201 229 335 366 407 509 723", "structure_Å": "Mo1 0.00 0.00 1.89; Br2 -2.09 -1.29 2.72; Br3 -1.07 2.29 2.66; O4 1.80 -0.08 2.05; O5 1.68 -2.84 1.17; Si(s) -0.48 0.68 -0.26; Si(s) 0.40 -2.02 0.11; Mo(s) -2.16 -1.42 0.02; Mo(s) 2.06 0.16 0.00; Mo(s) -1.36 3.03 -0.08; Si(s) 2.99 -2.39 0.06; Mo(s) 1.22 -4.51 -0.11"}}, "notes": ["Another path has a saddle in rev-vdW-DF2, at +0.38 eV from this top."], "doubts": ["Some of these results are doubtful; see the notes after them."], "notes_on_the_results": {"doubts": ["On PET-MAD the molecule broke as it landed in 30 of 112 tries, so it probably also has a faster way to split than this one."]}, "run_times": ["a search for a fragment's poses with the learned potential PET-MAD (89 atoms): 1,295 s on 16 vCPUs (AMD EPYC).", "a search for a step's saddles with the learned potential PET-MAD (89 atoms): 624 s on 16 vCPUs (AMD EPYC).", "rev-vdW-DF2 search for a saddle and its ends in our DFT code, with the learned potential PET-MAD choosing the steps, 2 runs (89 atoms): 372 to 4,637 s each on 16 vCPUs (AMD EPYC, Intel Xeon).", "rev-vdW-DF2 relaxation of a slab in our DFT code (84 atoms): 23 s on 16 vCPUs (AMD EPYC).", "rev-vdW-DF2 single point on a slab in our DFT code, with a search for lower electronic states, 3 runs (84 to 89 atoms): 35 to 522 s each on 16 vCPUs (AMD EPYC, Intel Xeon).", "r²SCAN+rVV10 single point on a slab in our DFT code, with a search for lower electronic states, 2 runs (84 to 89 atoms): 251 to 371 s each on 16 vCPUs (Intel Xeon).", "optB88-vdW single point on a slab in our DFT code, with a search for lower electronic states, 2 runs (84 to 89 atoms): 63 to 224 s each on 16 vCPUs (Intel Xeon).", "RPBE single point on a slab in our DFT code, with a search for lower electronic states, 2 runs (84 to 89 atoms): 101 to 179 s each on 16 vCPUs (AMD EPYC, Intel Xeon).", "searches for saddles and their ends with a learned potential, and not DFT (89 atoms): 16 s on one shared H100.", "rev-vdW-DF2 force constants of an adsorbate by finite differences in our DFT code (89 atoms): 2,905 s on 16 vCPUs (Intel Xeon)."]}